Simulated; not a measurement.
{"formula": "NbWMo", "space_group": "P3m1", "property": "orbital make-up of the electronic states", "method": {"name": "r²SCAN, with Löwdin's projections of the states", "program": "our DFT code", "known_error": "In our tests on 61 crystals, our DFT code and VASP agreed within 0.05 eV on a centre and 1 point on a share nine times in ten, but another choice of orbitals often changes a share by 10 to 60% of itself, and typically moves a centre by 0.1 eV, or by 0.3 for an early metal's d and 0.7 for a metal's p."}, "notes": ["Our DFT code projects the states on free atoms' orbitals, made orthogonal by Löwdin's method, and our own script averages over energy, so counts and shares are approximate.", "A shell's centre is the mean energy of the middle 80% of its filled states, over all its element's atoms, and its marks are the means around their 10% and 90% points. Its count includes its share of the bonds, so a formally empty shell has one too.", "Energies are from the Fermi level, and states are counted down to −17 eV. A shell may have gaps between its marks, so its centre is a mean and needn't be a level. Weight in a distant band can pull a mark far out, and the centre too.", "Densities of states are of both spins, and are converged to about 5%, except beside narrow peaks and in dips. Those at the Fermi level are averaged over about 0.1 eV, so beside a steep edge they take in its tail.", "The rest of the states lies in shells that aren't named, such as most elements' outer s, or in no orbital, as between the atoms. Most metals' empty p shells aren't projected on, so their neighbours' counts and shares take in part of that weight.", "These states are calculated without spin–orbit coupling, which would split W 5d."], "caution": "The crystal's structure or ground state is in some doubt; see the notes after the results.", "structure": {"cell": {"a": 4.522, "c": 2.776}, "sites": [["Nb", "1a", 0, 0, 0], ["W", "1b", "1/3", "2/3", 0.3474], ["Mo", "1c", "2/3", "1/3", 0.6707]], "relaxed_in": "r²SCAN", "starting_structure": "a calculated one from the Alexandria database"}, "values": {"filled_shells": {"Nb 4d": {"electrons_per_atom": 4.2, "centre_eV": -2.3, "lower_mark_eV": -4.4, "upper_mark_eV": -0.6}, "W 5d": {"electrons_per_atom": 4.9, "centre_eV": -2.47, "lower_mark_eV": -4.2, "upper_mark_eV": -0.8}, "Mo 4d": {"electrons_per_atom": 5.2, "centre_eV": -2.47, "lower_mark_eV": -4.3, "upper_mark_eV": -0.9}}, "states_at_the_fermi_level_per_eV_per_atom": 0.45, "mean_states_per_eV_per_atom_in_ranges_from_the_fermi_level": {"−1.5 to 0 eV": 1.06, "−0.3 to 0 eV": 0.49, "0 to 0.3 eV": 0.43, "0 to 1.5 eV": 0.56}, "shares_at_the_fermi_level_percent": {"Nb 4d": 30, "Mo 4d": 25, "W 5d": 24, "the rest": 21}, "states_at_the_fermi_level_per_eV_per_atom_of_its_element": {"Nb 4d": 0.4, "W 5d": 0.33, "Mo 4d": 0.34}}, "ground_state": {"method": "r²SCAN", "program": "our DFT code", "energy_above_hull_meV_per_atom": 35, "magnetic_order": "none"}, "notes_on_the_results": {"notes": ["Within 1.5 eV of the Fermi level the density of states, per eV and atom and averaged over about 0.1 eV, is highest (1.61) at −1.30 eV. It stays above half of that from −2.88 to −0.48 eV, which reaches beyond those 1.5 eV. Within 1.5 eV of the Fermi level it is lowest (0.42) at +0.50 eV.", "The remaining notes are on the crystal's structure and ground state.", "Another structure of this formula, one from Alexandria in space group I4mm, lies 20 meV per atom below the crystal."]}, "run_times": {"this_property": ["Our DFT code, r²SCAN single point with density of states (3 atoms, 1,053 k-points, 6,936-point k-mesh for the density of states): 85 s on 4 vCPUs (Intel Xeon)."]}}